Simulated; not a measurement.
{"formula": "Au2RhIn", "space_group": "P4/mmm", "property": "relaxed structure and formation energy", "method": {"name": "r²SCAN", "program": "our DFT code", "known_error": "On alloys and other crystals with few anions or none in our tests, it missed measured formation enthalpies by 0.05 eV per atom and volumes by 1.5% on average. Its competing phases and elements may have used any of our builds. Put on one zero, their energies agreed within 0.13 meV per atom in nine of ten, but about one magnetic run in fifty ended in another state."}, "notes": ["A learned potential took the relaxation's first steps, and DFT finished it. No distortion of lower symmetry was looked for, except any that an order of spins or orbitals brings, so the crystal may be unstable against one.", "The values with spin–orbit coupling rest on a further run, with no atom moved. All the others leave it out. In our tests on six compounds, our DFT code and VASP differed by 0.01 eV per atom on average in the coupling's effect on the formation energy.", "The hull is built from a list of measured and predicted phases of these elements, in the same method. Most of those were relaxed by a learned potential and then loosely by DFT, which in a few left the potential's cell as it was.", "In our tests the cohesive energies of 22 transition metals missed by 0.4 eV per atom on average, and a compound carries its elements' errors in proportion.", "The states at the Fermi level are averaged over about 0.1 eV.", "The formation energy is relative to fcc Au, fcc Rh and tetragonal In.", "Our list of phases has no other structure of this formula, so none was compared."], "caution": "Some of these results are doubtful; see the notes after them.", "structure": {"cell": {"a": 3.985, "c": 4.285}, "sites": [["Au", "2e", 0, 0.5, 0.5], ["Rh", "1a", 0, 0, 0], ["In", "1c", 0.5, 0.5, 0]], "relaxed_in": "r²SCAN", "before_relaxation": {"source": "a calculated one from the Alexandria database", "space_group": "P2/m", "cell": {"a": 4.627, "b": 3.224, "c": 4.933, "beta": 104.96}, "sites": [["Au", "1a", 0, 0, 0], ["Au", "1e", 0.5, 0.5, 0], ["Rh", "1f", 0, 0.5, 0.5], ["In", "1g", 0.5, 0, 0.5]]}}, "values": {"formation_energy_eV_per_atom": -0.24, "energy_above_hull_meV_per_atom": 17, "cohesive_energy_eV_per_atom": 3.91, "band_gap_eV": 0.0, "states_at_fermi_level_per_eV_per_atom": 0.22, "unenhanced_sommerfeld_coefficient_mJ_per_K2_per_mol_of_atoms": 0.52, "density_g_per_cm3": 14.92, "volume_Å3_per_atom": 17.01, "magnetic_order": "none", "formation_energy_with_spin_orbit_eV_per_atom": -0.252, "band_gap_with_spin_orbit_eV": 0.0, "states_at_fermi_level_with_spin_orbit_per_eV_per_atom": 0.22, "dimensions_of_bonding": 3, "is_polar": false, "nearest_neighbours_Å": {"Au–Au": 2.82, "Rh–In": 2.82}, "neighbours": {"Au": "4 Au at 2.82 Å, 4 Rh at 2.93 Å and 4 In at 2.93 Å [cuboctahedron]", "Rh": "4 In at 2.82 Å and 8 Au at 2.93 Å [cuboctahedron]", "In": "4 Rh at 2.82 Å and 8 Au at 2.93 Å [cuboctahedron]"}, "shortest_distances_of_other_pairs_Å": {"Rh–Rh": 3.99, "In–In": 3.99}, "lowest_mixture_of_other_formulas": [{"formula": "RhIn", "space_group": "Pm-3m", "share_of_atoms": 0.5, "formation_energy_eV_per_atom": -0.515, "structure_is_from": "the Materials Project"}, {"formula": "Au", "share_of_atoms": 0.5}], "energy_above_that_mixture_meV_per_atom": 17}, "notes_on_the_results": {"notes": ["The crystal's relaxation moved far from the starting structure.", "The crystal's relaxation began in space group P2/m with 4 atoms in the primitive cell, and ended within 0.03 Å of the higher symmetry of space group P4/mmm.", "The relaxed crystal is itself among the listed phases, one from Alexandria.", "No lower state came from starting with parallel spins.", "Its electrons could fill whole bands, but these overlap the next by at least 1.12 eV."]}, "run_times": {"relaxation_and_ground_state": ["The learned potential PET-MAD, first guess at the structure, which DFT may not use (4 atoms): 13 s on 4 vCPUs (Intel Xeon).", "Our DFT code, r²SCAN single point, 4 runs (4 atoms): from 6 s (490 k-points, light settings) to 11 s (490 k-points, spin-polarised, light settings) on 4 vCPUs (Intel Xeon), summing to 37 s.", "Our DFT code, r²SCAN relaxation, 2 runs (4 atoms): 18 s (560 k-points, 5 steps) and 32 s (540 k-points, 12 steps) on 4 vCPUs (Intel Xeon).", "Our DFT code, r²SCAN relaxation (4 atoms, 3,120 k-points, 6 steps): 10 s on 16 vCPUs (AMD EPYC).", "Our DFT code, r²SCAN single point with band energies (4 atoms, 640 k-points, bands at 498 k-points): 14 s on 4 vCPUs (Intel Xeon).", "Our DFT code, r²SCAN single point with density of states (4 atoms, 2,000 k-points): 26 s on 4 vCPUs (Intel Xeon).", "Our DFT code, r²SCAN+SOC single point with density of states (4 atoms, 2,000 k-points): 30 s on 16 vCPUs (Intel Xeon).", "Together these used 20 vCPU-minutes."]}}